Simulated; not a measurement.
{"formula": "MnInIBr2", "space_group": "P2_1/m", "property": "band gap", "method": {"name": "HSE06, without phonons or spin–orbit coupling, but for the values that name the coupling", "program": "dft", "known_error": "We have no test on such magnets, and in our tests on 44 magnetic insulators of 3d metals HSE06 missed the measured gap by 0.7 eV on average."}, "notes": ["Whether the gap is direct is judged in the zone of the magnetic cell, which is twice as large as the crystal's primitive cell and folds its bands.", "That is with the moments along c, and is only an estimate, since a magnet's band edges may be other states in the two methods.", "The remaining notes are on the crystal's structure and ground state.", "r²SCAN+U+rVV10 can choose the wrong magnetic order, or give one to a crystal that really has none."], "caution": "The crystal's structure or ground state is in some doubt; see the notes after the results.", "structure": {"cell": {"a": 6.67, "b": 4.101, "c": 12.93, "beta": 101.16}, "sites": [["Mn", "2e", 0.0068, 0.25, 0.1894], ["In", "2e", 0.3938, 0.25, 0.5948], ["I", "2e", 0.4186, 0.25, 0.2121], ["Br", "2e", 0.152, 0.25, 0.9076], ["Br", "2e", -0.044, 0.25, 0.3776]], "relaxed_in": "r²SCAN+U+rVV10 (U = 1.7 eV on Mn)", "starting_structure": "a calculated one from the Alexandria database"}, "values": {"band_gap_eV": 2.23, "gap_type": "indirect", "least_direct_gap_eV": 2.6, "band_gap_with_spin_orbit_eV": 2.18, "sizes_of_the_largest_moments_within_atomic_spheres_μB": {"Mn": 4.43}}, "ground_state": {"method": "r²SCAN+U+rVV10", "program": "dft", "energy_above_hull_meV_per_atom": 107, "band_gap_eV": 1.87, "band_gap_with_spin_orbit_eV": 1.82, "magnetic_order": "antiferromagnetic"}, "notes_on_the_results": {"notes": ["The gap with spin–orbit coupling is HSE06's, less the 0.05 eV that the coupling takes from the gap in r²SCAN+U+rVV10 on this structure.", "The remaining notes are on the crystal's structure and ground state.", "The crystal's relaxation moved far from the starting structure."]}, "run_times": {"this_property": ["HSE06 single point with band energies (20 atoms, 12 k-points, bands at 10 k-points, spin-polarised): 88 s on 32 vCPUs (Intel Xeon).", "PBEsol+U single point (20 atoms, 4 k-points, spin-polarised): 16 s on 4 vCPUs (Intel Xeon).", "HSE06 single point (20 atoms, 12 k-points, spin-polarised): 29 s on 32 vCPUs (Intel Xeon).", "Together these used 63 vCPU-minutes."]}}